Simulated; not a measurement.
{"formula": "Cs2NaMo3F12", "space_group": "R-3m", "property": "magnetic ordering temperature, exchange couplings and magnons", "method": {"name": "r²SCAN+U (U = 2.7 eV on Mo) fit to collinear orders' energies, with a classical Monte Carlo", "program": "The DFT code and UppASD 6.0.2", "known_error": "On oxides and fluorides with a U it was mostly too low, and came within a quarter of the measured ordering temperature for 7 of 9 in our first test but only 1 of 11 in a second, where it gave 0.1 to 2 times the measured one, and it was far too high for a ferromagnetic iodide."}, "notes": ["These values belong to the calculated collinear order, which may well not be the real one, and another order would have others.", "The couplings are from the energies of collinear orders, with the relaxed crystal held. 14 runs were made, in cells of up to 36 atoms. The k-meshes have 18 to 27 points.", "The Curie–Weiss temperature is much rougher than an ordering temperature, and can have the wrong sign where couplings compete.", "A coupling's neighbours are the number of such pairs that an atom of its first site has, on average.", "With the same couplings, quantum spins S would have mean-field and Curie–Weiss temperatures (S + 1)/S times as large as these classical ones.", "With a U the couplings and magnons may still be too strong. Classical spins order too low, which can hide that in the temperature.", "The remaining notes are on the crystal's structure and ground state.", "The gap in r²SCAN+U may be too narrow, but a U on Mo or W can also open a gap in a crystal that is really a metal.", "r²SCAN+U can choose the wrong magnetic order, or give one to a crystal that really has none."], "caution": "The crystal's structure or ground state is in some doubt; see the notes after the results.", "values": {"curie_temperature_K": 3.4, "mean_field_temperature_K": 6.3, "curie_weiss_temperature_K": 6.3, "model_keeps_the_order": true, "magnon_bandwidth_meV": 1.6, "spin_wave_stiffness_meV_Å2": 2.0, "exchange_stiffness_pJ_per_m": 0.02, "mean_spins_with_what_they_induce_μB": {"Mo": 3.0}, "chief_couplings": [{"pair": "Mo–Mo", "distance_Å": 3.86, "neighbours": 4, "J_meV": 0.38}, {"pair": "Mo–Mo", "distance_Å": 6.69, "neighbours": 4, "J_meV": 0.02}, {"pair": "Mo–Mo", "distance_Å": 6.74, "neighbours": 4, "J_meV": 0.01}, {"pair": "Mo–Mo", "distance_Å": 7.77, "neighbours": 4, "J_meV": 0.0}]}, "structure": {"cell": {"a": 7.723, "c": 19.083}, "sites": [["Cs", "6c", 0, 0, 0.3667], ["Na", "3a", 0, 0, 0], ["Mo", "9d", 0.5, 0, 0.5], ["F", "18h", 0.1343, 0.8657, 0.1847], ["F", "18h", 0.1456, 0.8544, 0.9384]], "relaxed_in": "r²SCAN+U (U = 2.7 eV on Mo)", "starting_structure": "a calculated one from the Alexandria database"}, "ground_state": {"method": "r²SCAN+U", "program": "dft", "energy_above_hull_meV_per_atom": 20, "magnetic_order": "ferromagnetic", "kind_of_order_is_decided_in_this_method": false}, "notes_on_the_results": {"notes": ["They are fitted to E = −Σ J e·e over pairs of unit vectors, so a positive J favours parallel spins. There are 7 couplings, out to 7.8 Å, which take in those of longer bonds. Of the couplings, 3 are too small to tell from none, and taken as none. The fit misses the energies by 0.00 meV per spin, where those energies span 1.1 meV per spin.", "All of one atom's couplings add up to: Mo +1.63 meV.", "In the model this order is stable against every small turn, so no spiral, canting or other order lies lower.", "The magnons are from linear spin-wave theory without anisotropy. Their stiffness is the geometric mean of three principal values that run from 0.44 to 4.3 meV Å².", "The remaining notes are on the crystal's structure and ground state.", "The magnetic order is undecided, since the lowest states are too close to rank with confidence."]}, "run_times": {"this_property": ["r²SCAN+U single point, 12 runs (36 atoms, spin-polarised): from 8 s (25 k-points) to 34 s (18 k-points) on 16 vCPUs, summing to 3.3 min.", "r²SCAN+U single point, 2 runs (18 atoms, 3×3×3 k-mesh, spin-polarised): 17 to 25 s each on 4 vCPUs (Intel Xeon).", "UppASD, classical Heisenberg Monte Carlo temperature scan with the model's ground state and spin waves (3 spins and 24 couplings per cell, supercells of some thousands of spins): 18 s on 16 vCPUs (AMD EPYC).", "Together these used 60 vCPU-minutes."]}}